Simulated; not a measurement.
{"formula": "CuZn2GaSe4", "space_group": "I-42m", "property": "Bader charges", "method": {"name": "r²SCAN, with Bader's analysis of the density", "program": "our DFT code", "known_error": "In our tests on over 100 crystals, our DFT code's and VASP's mean charges of an element differed by 0.01 e in the median, and by about 0.3 e at most, in perchlorates, where our DFT code's match a calculation with all the electrons."}, "notes": ["A Bader charge is not an oxidation state: in a salt it's usually smaller, and in an alloy it also counts how the atoms share the space.", "Our own script averages the atoms' charges, and gives any maximum of the density on a bond between two like atoms of a non-metal or metalloid to those atoms.", "The remaining notes are on the crystal's structure and ground state.", "r²SCAN puts Cu's and Ag's filled d levels too high, so such a compound's gap is typically 0.6 to 1.1 eV too narrow, and can close."], "values": {"mean_charges_e": {"Cu": 0.42, "Zn": 0.82, "Ga": 1.08, "Se": -0.79}, "mean_basin_volumes_Å3": {"Cu": 15.4, "Zn": 14.6, "Ga": 14.7, "Se": 29.7}}, "structure": {"cell": {"a": 5.64, "c": 11.201}, "sites": [["Cu", "2a", 0, 0, 0], ["Zn", "4d", 0, 0.5, 0.25], ["Ga", "2b", 0, 0, 0.5], ["Se", "8i", 0.2492, 0.2492, 0.1225]], "relaxed_in": "r²SCAN", "starting_structure": "a calculated one from the Materials Project"}, "ground_state": {"method": "r²SCAN", "program": "our DFT code", "energy_above_hull_meV_per_atom": 4, "magnetic_order": "none"}, "run_times": {"this_property": ["Our DFT code, r²SCAN single point with Bader charges (8 atoms, 200 k-points): 29 s on 4 vCPUs (Intel Xeon)."]}}